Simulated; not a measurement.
{"formula": "TaV2S6", "space_group": "P-1", "property": "electric field gradients and quadrupole couplings", "method": {"name": "r²SCAN+rVV10", "program": "dft", "known_error": "In our tests on 74 crystals, none a known magnet or with a U, 83 quadrupole couplings lay typically 10% from the measured ones, but small ones can be far off, and in four salts with nearly degenerate d orbitals Fe's Mössbauer splittings were mostly 1.6 to 3 times too large."}, "notes": ["The gradients are for atoms at rest. Vzz is the tensor's principal value of largest size. A coupling is the size of eQVzz/h, for the isotope's tabulated quadrupole moment Q (Stone, IAEA, INDC(NDS)-0833, 2021). A site's number counts its element's sites in the structure's order.", "Spin–orbit coupling is left out, which can move the gradients at and beside Ta. In our tests it moved some heavy elements' by next to nothing, and Bi's in Bi₂Se₃ by over half.", "The gradients are those of the magnetic state, whose order, uneven filling of the orbitals or slight distortion can give a site a gradient or an asymmetry that the structure's symmetry forbids. Where it makes a site's atoms differ, the largest is given. An NQR line leaves out the hyperfine field of that order, which would split it.", "The remaining notes are on the crystal's structure and ground state.", "Without a U, r²SCAN+rVV10 can turn an insulating sulfide or selenide with moments into a metal, as r²SCAN did GaV₄S₈ in our tests, though most such metals had no gap in HSE06 either.", "r²SCAN+rVV10 can give a metal moments that are too large, or that the real one lacks, and can choose the wrong order."], "caution": "The crystal's structure or ground state is in some doubt; see the notes after the results.", "values": {"sites": {"Ta": {"Vzz_1e21_V_per_m2": -9.71, "asymmetry": 0.16, "isotope": "181Ta", "quadrupole_coupling_size_MHz": 744, "highest_NQR_line_MHz": 159}, "V1": {"Vzz_1e21_V_per_m2": -3.2, "asymmetry": 0.18, "Vzz_axis": "at 52° to its shortest bond (to S)", "isotope": "51V", "quadrupole_coupling_size_MHz": 4.02, "highest_NQR_line_MHz": 0.858}, "V2": {"Vzz_1e21_V_per_m2": -3.93, "asymmetry": 0.24, "Vzz_axis": "at 55° to its shortest bond (to S)", "isotope": "51V", "quadrupole_coupling_size_MHz": 4.95, "highest_NQR_line_MHz": 1.05}, "S1": {"Vzz_1e21_V_per_m2": -3.51, "asymmetry": 0.5, "isotope": "33S", "quadrupole_coupling_size_MHz": 5.89, "highest_NQR_line_MHz": 3.07}, "S2": {"Vzz_1e21_V_per_m2": -6.05, "asymmetry": 0.25, "isotope": "33S", "quadrupole_coupling_size_MHz": 10.2, "highest_NQR_line_MHz": 5.13}, "S3": {"Vzz_1e21_V_per_m2": -4.02, "asymmetry": 0.28, "isotope": "33S", "quadrupole_coupling_size_MHz": 6.75, "highest_NQR_line_MHz": 3.42}, "S4": {"Vzz_1e21_V_per_m2": 2.9, "asymmetry": 0.43, "isotope": "33S", "quadrupole_coupling_size_MHz": 4.86, "highest_NQR_line_MHz": 2.5}, "S5": {"Vzz_1e21_V_per_m2": -4.04, "asymmetry": 0.23, "isotope": "33S", "quadrupole_coupling_size_MHz": 6.78, "highest_NQR_line_MHz": 3.42}, "S6": {"Vzz_1e21_V_per_m2": -3.47, "asymmetry": 0.57, "isotope": "33S", "quadrupole_coupling_size_MHz": 5.82, "highest_NQR_line_MHz": 3.06}}}, "structure": {"cell": {"a": 6.708, "b": 7.085, "c": 7.888, "alpha": 72.43, "beta": 77.63, "gamma": 89.99}, "sites": [["Ta", "2i", 0.2433, 0.471, 0.0219], ["V", "2i", 0.1079, 0.8513, 0.6406], ["V", "2i", 0.4293, 0.1522, 0.35], ["S", "2i", 0.0103, 0.7521, 0.9894], ["S", "2i", 0.1647, 0.3992, 0.34], ["S", "2i", 0.1666, 0.926, 0.3361], ["S", "2i", 0.3317, 0.5938, 0.6737], ["S", "2i", 0.3348, 0.0866, 0.664], ["S", "2i", 0.495, 0.7517, 0.9908]], "relaxed_in": "r²SCAN+rVV10", "starting_structure": "a calculated one from the Alexandria database"}, "ground_state": {"method": "r²SCAN+rVV10", "program": "dft", "energy_above_hull_meV_per_atom": 13, "magnetic_order": "ferromagnetic", "kind_of_order_is_decided_in_this_method": false}, "notes_on_the_results": {"notes": ["By Löwdin's projections, V1's d orbitals hold 3.71 electrons, and dxy + dx²−y² − (dxz + dyz)/2 − dz² is −0.10, with z along the axis of Vzz; V2's d orbitals hold 3.72 electrons, and dxy + dx²−y² − (dxz + dyz)/2 − dz² is −0.13, with z along the axis of Vzz. These counts move charge from anions to cations, so they compare only between sites with like neighbours, and to about 0.03 electron. A positive imbalance makes Vzz more positive, but uneven p orbitals, which aren't counted, often outweigh it.", "At Ta, S1, S2, S3, S4, S5 and S6, a coarser mesh of k-points may change the gradient by up to a quarter, or by 0.04 × 10²¹ V/m² where it is small.", "The remaining notes are on the crystal's structure and ground state.", "The crystal's relaxation began in space group C2/m with 9 atoms in the primitive cell, and didn't keep that symmetry.", "The magnetic order is undecided, since an order that lay near or below parallel spins in rougher runs has no final run on this structure."]}, "run_times": {"this_property": ["r²SCAN+rVV10 single point with electric field gradients, 2 runs (36 atoms, spin-polarised): 2.2 min (72 k-points) and 4.3 min (160 k-points) on 16 vCPUs (AMD EPYC).", "r²SCAN+rVV10 single point (36 atoms, 160 k-points, spin-polarised): 4.5 min on 16 vCPUs (AMD EPYC).", "Together these used 2.9 vCPU-hours."]}}